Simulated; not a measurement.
{"formula": "Sn(BF4)F", "space_group": "Cc", "property": "electric field gradients and quadrupole couplings", "method": {"name": "r²SCAN+rVV10", "program": "dft", "known_error": "In our tests on 74 crystals, 83 quadrupole couplings of various elements lay typically 10% from the measured ones, and within 25% four times in five, though small ones can be far off."}, "notes": ["The gradients are for atoms at rest. Vzz is the tensor's principal value of largest size. A coupling is the size of eQVzz/h, for the isotope's tabulated quadrupole moment Q (Stone, IAEA, INDC(NDS)-0833, 2021). A site's number counts its element's sites in the structure's order.", "Spin–orbit coupling is left out, which can move the gradients at and beside Sn. In our tests it moved some heavy elements' by next to nothing, and Bi's in Bi₂Se₃ by over half.", "The remaining notes are on the crystal's structure and ground state.", "The gap of a halide in r²SCAN+rVV10 is typically 25 to 35% too narrow, by our tests."], "caution": "The crystal's structure or ground state is in some doubt; see the notes after the results.", "structure": {"cell": {"a": 11.044, "b": 6.628, "c": 5.572, "beta": 106.32}, "sites": [["Sn", "4a", 0, 0.217, 0], ["B", "4a", 0.2606, 0.309, -0.1227], ["F", "4a", 0.0541, 0.0404, 0.3234], ["F", "4a", 0.1512, 0.6354, 0.197], ["F", "4a", 0.2256, 0.2219, 0.0826], ["F", "4a", 0.3329, 0.5163, 0.4746], ["F", "4a", 0.3344, 0.1762, -0.2096]], "relaxed_in": "r²SCAN+rVV10", "starting_structure": "a calculated one from the Alexandria database"}, "values": {"sites": {"Sn": {"Vzz_1e21_V_per_m2": -21.1, "asymmetry": 0.49}, "B": {"Vzz_1e21_V_per_m2": -0.47, "asymmetry": 0.8, "Vzz_axis": "at 26° to its shortest bond (to F)", "isotope": "11B", "quadrupole_coupling_size_MHz": 0.46, "highest_NQR_line_MHz": 0.253}, "F1": {"Vzz_1e21_V_per_m2": 11.7, "asymmetry": 0.19}, "F2": {"Vzz_1e21_V_per_m2": 14.5, "asymmetry": 0.1}, "F3": {"Vzz_1e21_V_per_m2": 13.6, "asymmetry": 0.44}, "F4": {"Vzz_1e21_V_per_m2": 16.1, "asymmetry": 0.04}, "F5": {"Vzz_1e21_V_per_m2": 14.7, "asymmetry": 0.08}}}, "ground_state": {"method": "r²SCAN+rVV10", "program": "dft", "energy_above_hull_meV_per_atom": 0, "magnetic_order": "none"}, "notes_on_the_results": {"notes": ["By Löwdin's projections, B's p orbital along the axis of Vzz holds 0.52 electrons, and the two across it 0.51 each on average. These counts move charge from anions to cations, so they compare only between sites with like neighbours, and to about 0.03 electron. In our tests an imbalance of under 0.2 electron followed the gradient poorly.", "The remaining notes are on the crystal's structure and ground state.", "The crystal's relaxation moved far from the starting structure.", "The crystal's strongest bonds, judged by their lengths, formed chains before its relaxation, and now form a three-dimensional network."]}, "run_times": {"this_property": ["r²SCAN+rVV10 single point with electric field gradients (14 atoms, 196 k-points): 10 s on 16 vCPUs (AMD EPYC).", "r²SCAN+rVV10 single point (14 atoms, 196 k-points): 13 s on 16 vCPUs (AMD EPYC).", "Together these used 6.1 vCPU-minutes."]}}